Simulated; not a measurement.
{"formula": "Ba7Ag(BO3)6", "space_group": "P-1", "property": "electronic permittivity and Born charges", "method": {"name": "HSE06 perturbation theory, with the ions held, on the structure from r²SCAN, in its magnetic order", "program": "dft", "known_error": "In our tests of HSE06 on 15 magnetic insulators, beside four in which it gave no value or didn't finish, the electronic permittivity was typically 6% from the measured one, and no crystal's mean error was much over 10%, except in two compounds of Eu, whose values were 20 and 51% too high, but no tested crystal had a moment on a 4d or 5d metal."}, "notes": ["The indices and the reflectance, at normal incidence, hold well below the gap and above the vibrations, and the polarisability is by Clausius and Mossotti's relation. A single permittivity is a mean over directions, and the single index and the reflectance follow from the mean electronic permittivity. The principal indices are listed lowest first, and the birefringence is their spread.", "Tensors have x along a and y in the plane of a and b, and a Born tensor is that of the atom at its site's listed position, with a row for each direction of the field. An element's sites are numbered in the structure's order.", "The structure's stability wasn't tested in HSE06.", "The remaining notes are on the crystal's structure and ground state.", "r²SCAN can choose the wrong magnetic order, or give one to a crystal that really has none."], "caution": "Some of these results are doubtful; see the notes after them.", "values": {"electronic_permittivity": 9.63, "refractive_index": 3.1, "principal_refractive_indices": [2.029, 2.06, 4.53], "birefringence": 2.501, "reflectance_below_the_gap": 0.263, "electronic_polarisability_Å3_per_formula_unit": 85.0, "electronic_permittivity_tensor": [[4.47, -0.53, 2.12], [-0.53, 5.37, -4.2], [2.12, -4.2, 19.0]], "born_charges_e": [{"site": "Ag", "mean": -0.6, "tensor": [[2.14, 0.02, -0.71], [0.52, 1.3, 2.07], [-0.67, 3.25, -5.23]]}, {"site": "Ba1", "mean": 2.41, "tensor": [[2.88, 1.05, 0.39], [-0.93, 0.94, 0.54], [5.3, 6.5, 3.4]]}, {"site": "Ba2", "mean": 3.03, "tensor": [[2.47, -0.4, -0.06], [1.93, 2.48, -0.07], [-7.36, -1.87, 4.14]]}, {"site": "Ba3", "mean": 3.54, "tensor": [[1.56, 0.34, 0.13], [1.45, 4.35, -0.94], [-5.7, -3.27, 4.7]]}, {"site": "Ba4", "mean": 2.83, "tensor": [[4.3, -0.69, -0.3], [-3.09, 3.61, 0.19], [10.3, -1.86, 0.57]]}, {"site": "B1", "mean": 1.56, "tensor": [[2.07, 0.07, -0.8], [1.45, 2.33, 1.98], [0.73, 1.42, 0.27]]}, {"site": "B2", "mean": 3.56, "tensor": [[0.7, 0.98, 1.36], [-0.41, -1.86, -3.05], [-0.68, 11.76, 11.84]]}, {"site": "B3", "mean": 1.79, "tensor": [[2.21, 0.78, 2.15], [1.08, 1.5, 0.51], [-0.02, -0.78, 1.65]]}, {"site": "O1", "mean": -0.75, "tensor": [[-0.81, 0.09, 0.21], [-0.7, -1.91, -0.92], [-0.2, -0.97, 0.48]]}, {"site": "O2", "mean": -2.12, "tensor": [[-2.05, 0.6, 0.83], [0.38, -2.89, -1.34], [0.78, 0.38, -1.44]]}, {"site": "O3", "mean": 1.38, "tensor": [[-0.55, -0.28, 0.79], [-1.58, -0.63, -2.15], [5.29, -1.56, 5.33]]}, {"site": "O4", "mean": -2.65, "tensor": [[-1.13, -1.05, -0.55], [-1.18, 0.75, 1.56], [4.47, -9.86, -7.56]]}, {"site": "O5", "mean": -0.62, "tensor": [[-1.57, 0.04, -0.87], [-0.83, -1.07, -1.01], [0.81, 0.25, 0.78]]}, {"site": "O6", "mean": -1.99, "tensor": [[-2.03, -0.23, -0.03], [-0.5, -1.99, -0.05], [-1.11, -0.48, -1.96]]}, {"site": "O7", "mean": -6.33, "tensor": [[-2.66, 0.38, -1.7], [2.71, -1.94, 4.14], [-8.39, 1.99, -14.39]]}, {"site": "O8", "mean": -2.37, "tensor": [[-3.06, -1.38, -0.31], [-0.77, -2.27, 0.18], [-0.16, 0.13, -1.79]]}, {"site": "O9", "mean": -1.75, "tensor": [[-1.95, 0.22, -0.68], [0.25, -1.59, -0.34], [-1.1, -0.16, -1.7]]}]}, "structure": {"cell": {"a": 8.102, "b": 8.13, "c": 8.47, "alpha": 106.38, "beta": 105.25, "gamma": 105.46}, "sites": [["Ag", "1a", 0, 0, 0], ["Ba", "1h", 0.5, 0.5, 0.5], ["Ba", "2i", 0.1569, 0.7754, 0.6682], ["Ba", "2i", 0.2338, 0.3409, 0.8431], ["Ba", "2i", 0.3282, 0.8418, 0.2296], ["B", "2i", 0.1198, 0.4371, 0.1904], ["B", "2i", 0.1933, 0.1127, 0.4607], ["B", "2i", 0.4373, 0.1906, 0.1085], ["O", "2i", 0.0147, 0.7389, 0.9265], ["O", "2i", 0.0562, 0.5484, 0.2925], ["O", "2i", 0.0694, 0.9767, 0.3009], ["O", "2i", 0.1942, 0.2885, 0.5082], ["O", "2i", 0.258, 0.0793, 0.9816], ["O", "2i", 0.2933, 0.4922, 0.19], ["O", "2i", 0.3107, 0.0626, 0.5702], ["O", "2i", 0.4476, 0.7167, 0.9565], ["O", "2i", 0.4905, 0.1916, 0.275]], "relaxed_in": "r²SCAN", "starting_structure": "a guess, made by putting other elements into another crystal's structure, and relaxing or resizing it with learned potentials"}, "ground_state": {"method": "r²SCAN", "program": "dft", "energy_above_hull_meV_per_atom": 13, "magnetic_order": "ferromagnetic", "kind_of_order_is_decided_in_this_method": false}, "notes_on_the_results": {"notes": ["Those differ slightly, which adds to the error of any difference between the runs, and can by itself fail a check.", "The field's first k-mesh was too coarse, so HSE06's response is from a finer one.", "Where the gap without exact exchange is narrow or closed, as it is here, HSE06's electronic permittivity can be far off.", "In HSE06, a Born charge on O is over +5 e in one direction, as in very few of our runs. So the electrons may be near an instability, and these values far off.", "The remaining notes are on the crystal's structure and ground state.", "The crystal's relaxation began in space group R-3 with 32 atoms in the primitive cell, and didn't keep that symmetry.", "The magnetic order is undecided, since the lowest states are too close to rank with confidence.", "In r²SCAN, a gap as narrow as this crystal's is often half the real one, or less."]}, "run_times": {"this_property": ["HSE06 single point (32 atoms, 3×3×3 k-mesh, spin-polarised): 72 s on 16 vCPUs (AMD EPYC).", "HSE06 DFPT permittivity and Born charges with their ground state (32 atoms, 3×3×3 k-mesh, spin-polarised): 79 min on 32 vCPUs (AMD EPYC).", "PBEsol+U single point, 2 runs (32 atoms, spin-polarised): 10 s (3×3×3 k-mesh) and 38 s (210 k-points) on 16 vCPUs (AMD EPYC).", "PBEsol+U single point with band energies, 3 runs (32 atoms, 210 k-points, spin-polarised): from 46 s (bands at 15 k-points) to 75 s (bands at 261 k-points) on 16 vCPUs (AMD EPYC), summing to 3.0 min.", "HSE06 DFPT permittivity and Born charges with their ground state (32 atoms, 80 k-points, further k-points of its own for the field's response, spin-polarised): 8.1 h on 32 vCPUs (Intel Xeon).", "Together these used 303 vCPU-hours."]}}